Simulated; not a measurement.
{"formula": "MnAlGe", "space_group": "Pnma", "property": "surface energy and work function", "of": {"face": "(0 0 1)", "termination": "Al, with Ge at 0.14 Å beneath it as cut"}, "method": {"name": "r²SCAN on a slab", "program": "dft", "known_error": "In our r²SCAN tests on four faces of Fe and Ni, work functions were 0.25 to 1.0 eV too low, and Fe's mean surface energy matched measurement; other magnets' are untested."}, "notes": ["The slab was started in the crystal's magnetic order, and no other was tried at the face.", "The surface stress is rough: in our test on one face of a metal, it went from 0.8 to 1.9 N/m with the mesh and the thickness.", "The moments are sizes, for each element's outermost atoms, however deep those lie. Each is within a sphere whose radius is about 0.4 of its atom's shortest bond, so a change in that bond at the face changes the value by that alone.", "The cut breaks 18.9 Al–Ge (2.69 Å), 9.5 Al–Al (2.72 Å), 9.5 Mn–Al (2.76 Å) and 9.5 Mn–Ge (2.82 Å) bonds per nm², for the two new faces together.", "The slab is bare and stoichiometric. A learned potential (PET-OMat) chose its cut and starting positions, from which r²SCAN relaxed it. A reconstruction may have been missed, and no other thickness was tried.", "The remaining notes are on the crystal's structure and ground state.", "r²SCAN can give a metal moments that are too large, or that the real one lacks, and can choose the wrong order.", "r²SCAN's large moments on Mn made several metals' volumes over 5% too large in our tests."], "caution": "The crystal's structure or ground state is in some doubt; see the notes after the results.", "values": {"surface_energy_J_per_m2": 1.06, "work_function_eV": 4.08, "tensile_surface_stress_averaged_over_directions_N_per_m": 1.0, "outer_atoms_move_out_from_slab_middle_A": {"Al": -0.02}, "moment_within_spheres_of_topmost_atoms_μB": {"Mn": 3.29}, "their_moment_within_spheres_in_the_crystal_μB": {"Mn": 3.09}}, "structure": {"cell": {"a": 5.808, "b": 3.643, "c": 8.214}, "sites": [["Mn", "4c", 0.1203, 0.25, 0.2448], ["Al", "4c", 0.1298, 0.25, 0.5813], ["Ge", "4c", 0.1421, 0.25, 0.9018]], "relaxed_in": "r²SCAN", "starting_structure": "a calculated one from the Alexandria database", "slab": {"atoms": 24, "thickness_A": 16.4, "surface_cell": {"a": 3.64, "b": 5.81, "gamma": 90.0}}}, "ground_state": {"method": "r²SCAN", "program": "dft", "energy_above_hull_meV_per_atom": 136, "magnetic_order": "antiferromagnetic"}, "notes_on_the_results": {"notes": ["The remaining notes are on the crystal's structure and ground state.", "Another structure of this formula, a measured one (COD 9008318) in space group P4/nmm, lies 117 meV per atom below the crystal."]}, "run_times": {"this_property": ["The learned potential PET-OMat, first guess at the structure, which DFT may not use (12 atoms): 9 s on 4 vCPUs (AMD EPYC).", "The learned potential PET-OMat, screening and relaxations of candidate slabs, 3 runs (at most 96 atoms): from 42 s (1 face) to 3.1 min (15 faces) on 16 vCPUs (AMD EPYC), summing to 4.6 min.", "r²SCAN relaxation in a fixed cell, 3 runs (spin-polarised, cell with vacuum): from 70 s (24 atoms, 70 k-points, 4 steps) to 5.6 min (72 atoms, 21 k-points, 6 steps) on 16 vCPUs (Intel Xeon), summing to 11 min.", "r²SCAN single point, 6 runs (spin-polarised): from 70 s (12 atoms, 1,200 k-points) to 6.0 min (60 atoms, 42 k-points, cell with vacuum) on 16 vCPUs, summing to 15 min.", "Together these used 8.1 vCPU-hours.", "These runs were for 3 cuts of its faces together."]}}